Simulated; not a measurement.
{"material": "amorphous Hf₆₃Y₂₇Si₁₀ oxide", "nominal_atomic_percent": {"Hf": 21.99, "O": 65.1, "Si": 3.49, "Y": 9.42}, "how_its_cells_were_made": "The learned potential PET-MAD-S 1.6 cooled 6 melts of about 100 atoms (starting temperature 4200 to 4500 K) at 93 to 98 K/ps, with its pressure corrected to DFT's, to 45% of their starting temperature, and then to 300 K in a few ps. VASP, in r²SCAN+rVV10 without spin, then relaxed each glass's atoms and volume at 0 K. Springs kept the hot anions from pairing. So fast a quench leaves more disorder than a real glass has, and the composition may really crystallise or unmix.", "cell": "Number 2 of 6. One cell's values scatter about the glass's.", "atoms_in_the_cell": {"Hf": 22, "O": 64, "Si": 4, "Y": 8}, "structure": {"method": "A learned potential's quench, last relaxed in r²SCAN+rVV10 by our DFT code.", "cubic_cell_side_angstrom": 10.693, "positions_angstrom": {"Hf": [[5.56, 7.57, 4.0], [0.78, 7.56, 5.18], [4.71, 4.22, 10.06], [1.84, 2.77, 7.69], [6.28, 6.81, 7.22], [8.58, 8.85, 9.19], [3.31, 0.53, 10.09], [7.27, 9.85, 5.98], [2.57, 5.61, 2.39], [6.81, 2.05, 3.47], [0.93, 8.67, 8.22], [6.91, 3.81, 7.33], [1.46, 4.06, 4.88], [6.49, 1.28, 10.35], [7.43, 9.76, 2.61], [9.65, 5.39, 7.57], [9.33, 2.03, 5.65], [2.77, 9.49, 2.56], [1.28, 0.16, 5.35], [1.52, 3.42, 0.19], [0.03, 8.32, 2.04], [4.37, 9.6, 7.57]], "O": [[0.83, 2.28, 9.33], [6.66, 0.69, 1.64], [1.54, 7.09, 9.52], [4.56, 6.13, 2.52], [7.52, 0.3, 4.26], [0.67, 4.37, 7.1], [0.32, 1.43, 6.93], [4.63, 2.05, 0.16], [6.17, 2.87, 8.96], [8.83, 4.65, 1.77], [1.09, 9.89, 1.34], [3.81, 9.84, 0.88], [10.16, 3.77, 4.79], [7.31, 7.81, 10.31], [9.26, 9.71, 1.96], [10.39, 0.93, 4.36], [10.04, 7.26, 0.41], [4.11, 6.16, 10.26], [2.03, 7.54, 2.0], [1.6, 3.64, 2.85], [6.06, 8.42, 2.08], [9.89, 7.4, 8.4], [6.19, 5.1, 0.65], [5.14, 10.43, 9.44], [3.09, 10.28, 6.14], [5.76, 0.2, 6.78], [7.39, 8.51, 4.33], [10.02, 6.43, 5.9], [1.8, 5.99, 4.29], [2.76, 4.03, 9.23], [7.61, 8.45, 7.5], [10.1, 7.11, 3.47], [0.35, 9.31, 6.37], [8.88, 3.23, 7.48], [4.8, 7.79, 8.37], [4.99, 1.33, 3.86], [7.55, 2.88, 5.16], [5.03, 6.08, 5.51], [3.37, 1.49, 8.16], [2.29, 0.63, 3.42], [1.16, 5.39, 0.84], [3.41, 4.12, 1.08], [3.01, 4.58, 6.49], [8.7, 2.15, 2.62], [5.57, 8.44, 6.04], [10.29, 5.1, 9.62], [7.88, 0.05, 9.56], [2.19, 2.24, 5.6], [7.75, 5.43, 8.58], [1.04, 9.16, 3.91], [7.6, 5.53, 6.19], [3.67, 4.16, 4.1], [5.29, 3.45, 6.06], [2.63, 9.65, 8.85], [5.3, 5.18, 8.08], [5.79, 3.57, 2.61], [1.99, 7.44, 6.86], [8.05, 2.66, 0.05], [8.55, 0.5, 6.8], [2.2, 1.63, 0.84], [10.45, 2.68, 0.91], [3.93, 8.57, 3.84], [10.35, 9.93, 9.15], [6.88, 5.93, 3.22]], "Si": [[5.86, 5.14, 2.25], [8.95, 3.1, 1.34], [0.45, 6.28, 10.37], [4.31, 4.62, 5.51]], "Y": [[0.27, 0.97, 2.25], [9.6, 1.32, 8.75], [8.19, 5.8, 10.66], [3.62, 2.38, 2.49], [5.06, 8.08, 0.04], [3.12, 6.12, 8.21], [8.83, 5.48, 4.17], [4.28, 1.48, 5.87]]}}, "density": {"method": "The volume that VASP's r²SCAN+rVV10 gave after the learned potential's quench.", "known_error": "It was 4% from the measured density (root mean square) in 45 oxide glasses and dense films.", "g_per_cm3": 7.84}, "thermal_conductivity": {"method": "Calculated by the harmonic theory of Allen and Feldman, in r²SCAN+rVV10 without spin, by our plane-wave PAW DFT code. That relaxed the cell's atoms again at its volume, to 0.003 eV/Å, and found its force constants by perturbation theory, at 500 eV and Γ. They were interpolated to 4×4×4 wavevectors, with the long-ranged forces of the Born charges. A mode's diffusivity sums its couplings to the others by the heat flux, and we gave that sum's delta function a Gaussian's standard deviation of 1.2 meV, which is four spacings of the lower half of the modes. The modes have Bose–Einstein statistics, and the structure is frozen at every temperature. Anharmonicity, the long free paths of sound waves, any electrons' heat and a film's interfaces are left out.", "known_error": "It usually reads low, and it failed its check on films. For about 55 bulk oxide glasses at room temperature, it gave a median 0.8 of the measured value, and 0.65 to 1.1 for eight in ten. About a quarter of those were measured as diffusivities, which we multiplied by our own heat capacities. For 19 oxide and nitride films the median was 0.8 too, but that range was 0.5 to 1.6, and it predicted the changes between one laboratory's films no better than assuming none. In–Zn and In–Ga–Zn oxides read 0.45 to 0.75, and no oxide of Hf or Zr could be checked. Other temperatures are nearly unchecked, and the cold values can be much lower still, as Si₃N₄'s was at 100 K.", "at_300_k_w_per_m_k": 0.81, "along_x_y_and_z_at_300_k_w_per_m_k": [0.857, 0.788, 0.785], "by_temperature_w_per_m_k": {"100 K": 0.402, "150 K": 0.556, "200 K": 0.67, "250 K": 0.752, "300 K": 0.81, "400 K": 0.882, "500 K": 0.922, "600 K": 0.946}}, "dielectric_response": {"method": "Perturbation theory in r²SCAN+rVV10 by our DFT code, on a shifted 2×2×2 mesh, with the ions' part from the harmonic modes at Γ. One soft mode can dominate that part in a cell.", "known_error": "These weren't themselves checked against measurements. In 356 oxide cells both constants were a median 2% above those of a method in VASP, whose static constant erred by about 25% against measured oxides. That one was 1.6 to 1.8 times too high for five of nine films with much La or Zr, and only 0.4 to 0.6 of the four highest measured constants, those of Nb₂O₅, SrTa₂O₆, LaLuO₃ and a bismuth borate.", "electronic_dielectric_constant": 4.09, "static_dielectric_constant": 19.2, "mean_born_charges_e": {"Hf": 4.93, "O": -2.4, "Si": 3.48, "Y": 3.91}}, "run_times": ["r²SCAN+rVV10 relaxation, perturbation theory with a field and Allen–Feldman sums in our DFT code (98 atoms): 859 s on 16 vCPUs (AMD EPYC)."]}